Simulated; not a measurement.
{"series": "cyclo[C(CH2CH3)(Si)CHCHCHCH]*, on the clean faces of conductors", "what_changes": "the face", "about": "These values are gathered from the members' own records, and the series may have further members that aren't given here. A pair of members is compared in the methods that have both. The methods disagree on it if two put it in opposite orders, each by more than any stated margin, and it's otherwise too close to tell if one is within that margin. Signs are counted likewise. A percentage is null where the mean size is within the margin. Agreement between methods doesn't show that they're right.", "quantities": [{"quantity": "the energy of 7 CH4(g) + SiH4(g) → cyclo[C(CH2CH3)(Si)CHCHCHCH]* + 11.5 H2(g), in eV", "methods_and_checks": ["Plane-wave PAW DFT. rev-vdW-DF2 made the structures and vibrations, from starts that learned potentials proposed, and r²SCAN+rVV10, optB88-vdW and RPBE are single points on those structures. optB88-vdW is close kin to rev-vdW-DF2, so their agreement shows little, and RPBE has no dispersion, so it binds large fragments too weakly. A star marks what is adsorbed. Each fragment is alone in its cell on a clean face, where a film that grows is crowded and rough. Energies are electronic, with no zero-point energy unless they say so. Against 9 binding energies of H, O and small molecules on Ru, Rh and Ir, derived from measurements, the mean absolute error was 0.33 eV (29% of the mean size) in rev-vdW-DF2, 0.49 (43%) in r²SCAN+rVV10, 0.33 (29%) in optB88-vdW and 0.29 (25%) in RPBE. In rev-vdW-DF2, all of them were too strong. RPBE's error is mostly that of NH₃ and two alkanes, which it binds too weakly or not at all. In rev-vdW-DF2, 7 differences between them of over 0.2 eV (0.61 on average) were 25% off, and 100% had the right sign. So rev-vdW-DF2 missed our pass mark (0.2 eV and 25%, with differences under 50% off and 85% right in sign). Trends between faces are barely tested. No measured case had a halogen, a precursor or a large ligand, or was on Mo or a compound."], "members": [{"member": "CoSi₂(110)", "rev-vdW-DF2": 5.83, "r²SCAN+rVV10": 6.57, "optB88-vdW": 5.96, "RPBE": 7.86}, {"member": "CoSi₂(111)", "rev-vdW-DF2": 6.0, "r²SCAN+rVV10": 6.64, "optB88-vdW": 6.15, "RPBE": 7.81}, {"member": "CsCl-type RuSi(110)", "rev-vdW-DF2": 5.82, "r²SCAN+rVV10": 6.78, "optB88-vdW": 6.08, "RPBE": 8.54}, {"member": "IrSi(011)", "rev-vdW-DF2": 5.17, "r²SCAN+rVV10": 5.97, "optB88-vdW": 5.29, "RPBE": 7.5}, {"member": "NiSi(010)", "rev-vdW-DF2": 5.16, "r²SCAN+rVV10": 5.77, "optB88-vdW": 5.32, "RPBE": 7.69}, {"member": "NiSi(111)", "rev-vdW-DF2": 5.26, "r²SCAN+rVV10": 5.93, "optB88-vdW": 5.38, "RPBE": 7.69}, {"member": "NiSi₂(111)", "rev-vdW-DF2": 6.3, "r²SCAN+rVV10": 7.17, "optB88-vdW": 6.3, "RPBE": 8.6}, {"member": "δ-Ni₂Si(100)", "rev-vdW-DF2": 4.62, "r²SCAN+rVV10": 5.28, "optB88-vdW": 4.86, "RPBE": 7.1}], "agreement": {"margin": 0.05, "all methods but RPBE": {"on_each_member's_sign": {"agree": 8, "disagree": 0}, "on_each_pair's_order": {"agree": 24, "disagree": 1, "too_close_to_tell": 3}}, "all methods": {"on_each_member's_sign": {"agree": 8, "disagree": 0}, "on_each_pair's_order": {"agree": 22, "disagree": 2, "too_close_to_tell": 4}}, "r²SCAN+rVV10 against rev-vdW-DF2": {"on_each_member's_sign": {"agree": 8, "disagree": 0}, "on_each_pair's_order": {"agree": 24, "disagree": 1, "too_close_to_tell": 3}, "mean_difference": 0.744, "mean_absolute_difference_as_percent_of_the_mean_size": 13.5, "mean_absolute_difference_in_changes_between_members_as_percent_of_their_mean_size": 22.1}, "optB88-vdW against rev-vdW-DF2": {"on_each_member's_sign": {"agree": 8, "disagree": 0}, "on_each_pair's_order": {"agree": 26, "disagree": 0, "too_close_to_tell": 2}, "mean_difference": 0.148, "mean_absolute_difference_as_percent_of_the_mean_size": 2.7, "mean_absolute_difference_in_changes_between_members_as_percent_of_their_mean_size": 13.8}, "RPBE against rev-vdW-DF2": {"on_each_member's_sign": {"agree": 8, "disagree": 0}, "on_each_pair's_order": {"agree": 23, "disagree": 1, "too_close_to_tell": 4}, "mean_difference": 2.33, "mean_absolute_difference_as_percent_of_the_mean_size": 42.2, "mean_absolute_difference_in_changes_between_members_as_percent_of_their_mean_size": 51.4}}}]}